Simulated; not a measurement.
{"formula": "SrSn(IO3)6", "space_group": "R-3", "property": "Bader charges", "method": {"name": "r²SCAN, with Bader's analysis of the density", "program": "our DFT code", "known_error": "In our tests on over 100 crystals, our DFT code's and VASP's mean charges of an element differed by 0.01 e in the median, and by about 0.3 e at most, in perchlorates, where our DFT code's match a calculation with all the electrons."}, "notes": ["Sites are numbered by element in the order of the structure's list, and are given only where an element's atoms differ by 0.05 e or more.", "A Bader charge is not an oxidation state: in a salt it's usually smaller, and in an alloy it also counts how the atoms share the space.", "Our own script averages the atoms' charges, and gives any maximum of the density on a bond between two like atoms of a non-metal or metalloid to those atoms.", "The values leave out spin–orbit coupling.", "The remaining notes are on the crystal's structure and ground state.", "The gap in r²SCAN is typically 20 to 30% too narrow, by our tests."], "structure": {"cell": {"a": 10.877, "c": 11.068}, "sites": [["Sr", "3a", 0, 0, 0], ["Sn", "3b", 0, 0, 0.5], ["I", "18f", 0.0414, 0.2692, 0.7167], ["O", "18f", 0.0536, 0.5431, 0.7194], ["O", "18f", 0.0624, 0.8634, 0.8008], ["O", "18f", 0.0541, 0.8767, 0.3954]], "relaxed_in": "r²SCAN", "starting_structure": "a calculated one from the Open Quantum Materials Database"}, "values": {"mean_charges_e": {"Sr": 1.73, "Sn": 2.65, "I": 2.7, "O": -1.14}, "charges_of_unlike_sites_e": {"O1": -1.13, "O2": -1.12, "O3": -1.18}, "mean_basin_volumes_Å3": {"Sr": 16.8, "Sn": 10.1, "I": 16.0, "O": 14.2}}, "ground_state": {"method": "r²SCAN", "program": "our DFT code", "energy_above_hull_meV_per_atom": 0, "magnetic_order": "none"}, "run_times": {"this_property": ["Our DFT code, r²SCAN single point with Bader charges (26 atoms, 5×5×5 k-mesh): 17 s on 16 vCPUs (Intel Xeon)."]}}